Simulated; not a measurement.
{"formula": "Ho3Ru4Si12", "space_group": "Cmce", "property": "Bader charges", "method": {"name": "r²SCAN, with Bader's analysis of the density", "program": "our DFT code", "known_error": "In our tests on ten compounds of lanthanides with 4f in the core, our DFT code's charge on the lanthanide was 0.03 to 0.08 e higher than VASP's, and no other element's differed by more."}, "notes": ["Sites are numbered by element in the order of the structure's list, and are given only where an element's atoms differ by 0.05 e or more.", "A Bader charge is not an oxidation state: in a salt it's usually smaller, and in an alloy it also counts how the atoms share the space.", "Our own script averages the atoms' charges, and gives any maximum of the density on a bond between two like atoms of a non-metal or metalloid to those atoms.", "Electrons between the atoms, as in an electride, count as an atom's unless the density has a maximum there.", "The remaining notes are on the crystal's structure and ground state.", "Ho is calculated as trivalent, with its 4f electrons held in the core, so their moment and levels are left out. Its PAW file is pslibrary's, regenerated with an added f projector that was set by agreement with VASP."], "structure": {"cell": {"a": 18.423, "b": 8.083, "c": 8.087}, "sites": [["Ho", "4a", 0, 0, 0], ["Ho", "8e", 0.25, 0.2468, 0.25], ["Ru", "8d", 0.1691, 0, 0], ["Ru", "8f", 0, 0.1272, 0.6274], ["Si", "8d", 0.2945, 0, 0], ["Si", "8f", 0, 0.1663, 0.334], ["Si", "16g", 0.1172, 0.0041, 0.7274], ["Si", "16g", 0.1172, 0.2275, 0.5054]], "relaxed_in": "r²SCAN", "starting_structure": "a calculated one from the Materials Project"}, "values": {"mean_charges_e": {"Ho": 1.65, "Ru": -1.14, "Si": -0.03}, "charges_of_unlike_sites_e": {"Ru1": -1.33, "Ru2": -0.96, "Si1": -0.45, "Si2": 0.27, "Si3": -0.01, "Si4": 0.0}, "mean_basin_volumes_Å3": {"Ho": 15.0, "Ru": 18.8, "Si": 15.0}}, "ground_state": {"method": "r²SCAN", "program": "our DFT code", "energy_above_hull_meV_per_atom": 4, "magnetic_order_without_4f_moments": "none"}, "run_times": {"this_property": ["Our DFT code, r²SCAN single point with Bader charges (38 atoms, 144 k-points): 72 s on 16 vCPUs (AMD EPYC)."]}}